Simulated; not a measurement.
{"formula": "La2Ti3O9", "space_group": "C2/m", "property": "surface energy and band edges", "of": {"face": "(3 1 -3)", "terminations": ["2.5 O (out of 6 O), with La2Ti3O3 at 1.30 Å beneath it as cut", "3.5 O (out of 6 O), with La2Ti3O3 at 1.32 Å beneath it as cut"]}, "method": {"name": "r²SCAN on a slab", "program": "dft"}, "notes": ["The cut shares one plane's atoms unevenly between the two sides, and a face that ends in a whole plane can have very different values.", "The cut breaks 14.9 La–O (2.62 to 2.80 Å) and 9.4 Ti–O (1.87 to 2.09 Å) bonds per nm², for the two new faces together.", "The slab's two sides differ, so its energy and stress are their means, and any pair of numbers is in the order of the terminations.", "The slab is bare and stoichiometric. A learned potential (PET-OMat) chose its cut.", "The remaining notes are on the crystal's structure and ground state.", "The gap in r²SCAN is typically 20 to 30% too narrow, by our tests."], "caution": "Some of these results are doubtful; see the notes after them.", "structure": {"cell": {"a": 16.408, "b": 5.463, "c": 9.528, "beta": 125}, "sites": [["La", "2a", 0, 0, 0], ["La", "2d", 0, 0.5, 0.5], ["La", "4i", 0.1683, 0, 0.5017], ["Ti", "4i", 0.0907, 0, 0.76], ["Ti", "4i", 0.2477, 0, 0.2323], ["Ti", "4i", 0.4182, 0, 0.7553], ["O", "2b", 0, 0.5, 0], ["O", "2c", 0, 0, 0.5], ["O", "4i", 0.1543, 0, 0.9972], ["O", "4i", 0.3293, 0, 0.5001], ["O", "8j", 0.0083, 0.242, 0.2669], ["O", "8j", 0.1591, 0.2511, 0.7263], ["O", "8j", 0.1665, 0.2397, 0.2588]], "relaxed_in": "r²SCAN", "starting_structure": "a calculated one from the Materials Project", "slab": {"atoms": 168, "thickness_A": 16.5, "surface_cell": {"a": 11.6, "b": 11.64, "gamma": 70.7}}}, "values": {"mean_surface_energy_J_per_m2": null, "ionisation_energy_eV": null, "electron_affinity_eV": null}, "ground_state": {"method": "r²SCAN", "program": "dft", "energy_above_hull_meV_per_atom": 31, "magnetic_order": "none"}, "notes_on_the_results": {"notes": ["As cut, the slab has an electric field inside, from a polar cut or from charge that passes between its sides, and it wasn't relaxed. Another termination of this face needn't have one. Such a field tilts a slab's levels, and makes its energy depend on its thickness. So its figures are unreliable, and none is given as a value."], "on_the_method": {"known_error": "None applies, since it gives no value."}}, "run_times": {"this_property": ["The learned potential PET-OMat, first guess at the structure, which DFT may not use (28 atoms): 9 s on 4 vCPUs (AMD EPYC).", "The learned potential PET-OMat, screening and relaxations of candidate slabs, 6 runs (at most 128 atoms): from 2.0 min (1 face) to 15 min (16 faces) on 16 vCPUs, summing to 31 min.", "r²SCAN single point, 28 runs: from 28 s (84 atoms, 4 k-points, cell with vacuum) to 13 min (140 atoms, 49 k-points, cell with vacuum) on 16 vCPUs (AMD EPYC), summing to 89 min.", "r²SCAN single point, 3 runs (28 atoms): from 30 s (48 k-points) to 40 s (54 k-points) on 4 vCPUs (AMD EPYC), summing to 1.7 min.", "r²SCAN single point, 3 runs (28 atoms): from 28 s to 40 s (both of those: 42 k-points) on 4 vCPUs, summing to 1.7 min.", "r²SCAN relaxation in a fixed cell, 6 runs (4 k-points, cell with vacuum): from 34 s (84 atoms, 9 steps) to 5.5 min (168 atoms, 12 steps) on 16 vCPUs (AMD EPYC), summing to 13 min.", "r²SCAN single point with band energies, 3 runs (cell with vacuum): from 4.1 min (168 atoms, 4 k-points, bands at 14 k-points) to 5.6 min (140 atoms, 9 k-points, bands at 20 k-points) on 16 vCPUs (AMD EPYC), summing to 14 min.", "r²SCAN single point with band energies, 2 runs (28 atoms, bands at 1 k-point): 11 s (36 k-points) and 11 s (30 k-points) on 4 vCPUs (AMD EPYC).", "HSE06 single point with band energies (28 atoms, 36 k-points, bands at 3 k-points): 46 s on 16 vCPUs (AMD EPYC).", "HSE06 single point, 3 runs (4 k-points, cell with vacuum): from 2.6 min (84 atoms) to 5.3 min (112 atoms) on 16 vCPUs (AMD EPYC), summing to 11 min.", "Together these used 42 vCPU-hours.", "These runs were for 8 cuts of its faces together."]}}